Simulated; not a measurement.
{"formula": "Mg2Pb", "space_group": "Fm-3m", "property": "band gap", "method": {"name": "HSE06, without phonons or spin–orbit coupling, but for the values that name the coupling", "program": "dft"}, "notes": ["The change that spin–orbit coupling makes to the gap is from HSE06 made self-consistent with it.", "In our tests on 16 gaps under 4 eV, HSE06 with the coupling was 0.2 eV narrower than measured on average, and it can be 1 eV narrower in an ionic crystal."], "caution": "Some of these results are doubtful; see the notes after them.", "structure": {"cell": {"a": 6.83}, "sites": [["Mg", "8c", 0.25, 0.25, 0.25], ["Pb", "4a", 0, 0, 0]], "relaxed_in": "r²SCAN", "starting_structure": "a measured one from the Crystallography Open Database"}, "values": {"band_gap_eV": 0.22, "gap_type": "indirect", "valence_top_at": "Γ", "conduction_bottom_at": "X", "least_direct_gap_eV": 0.64, "least_direct_gap_at": "Γ", "band_gap_with_spin_orbit_eV": 0.0}, "ground_state": {"method": "r²SCAN", "program": "dft", "energy_above_hull_meV_per_atom": 0, "band_gap_eV": 0.26, "band_gap_with_spin_orbit_eV": 0.0, "magnetic_order": "none"}, "notes_on_the_results": {"notes": ["With the coupling, any gap is under 0.05 eV."], "on_the_method": {"known_error": "In our tests on 27 semiconductors to which it gave under 1 eV, HSE06 missed the measured gap by 0.2 eV on average."}}, "run_times": {"this_property": ["HSE06 single point with band energies, 2 runs (3 atoms, 6×6×6 k-mesh, bands at 2 k-points): 7 s each on 16 vCPUs (Intel Xeon 6975P-C).", "HSE06+SOC single point (3 atoms, 6×6×6 k-mesh): 38 s on 16 vCPUs (Intel Xeon Platinum 8259CL).", "Together these used 14 vCPU-minutes."]}}